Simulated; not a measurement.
{"formula": "LiTiP2O7", "space_group": "P2_1", "property": "electric field gradients and quadrupole couplings", "method": {"name": "r²SCAN+U (U = 1.4 eV on Ti)", "program": "dft", "known_error": "In our tests on 74 crystals, none a known magnet or with a U, 83 quadrupole couplings lay typically 10% from the measured ones, but small ones can be far off, and in four salts with nearly degenerate d orbitals Fe's Mössbauer splittings were mostly 1.6 to 3 times too large."}, "notes": ["The gradients are for atoms at rest. Vzz is the tensor's principal value of largest size. A coupling is the size of eQVzz/h, for the isotope's tabulated quadrupole moment Q (Stone, IAEA, INDC(NDS)-0833, 2021). A site's number counts its element's sites in the structure's order.", "The gradients are those of the magnetic state, whose order, uneven filling of the orbitals or slight distortion can give a site a gradient or an asymmetry that the structure's symmetry forbids. Where it makes a site's atoms differ, the largest is given. An NQR line leaves out the hyperfine field of that order, which would split it.", "The remaining notes are on the crystal's structure and ground state.", "r²SCAN+U can choose the wrong magnetic order, or give one to a crystal that really has none.", "A U can give moments to a compound with one d electron that really has none, as it does the metal SrVO₃, and VO₂, whose ions really pair."], "caution": "Some of these results are doubtful; see the notes after them.", "values": {"sites": {"Li": {"Vzz_1e21_V_per_m2": 0.159, "asymmetry": 0.83, "isotope": "7Li", "quadrupole_coupling_size_MHz": 0.154, "highest_NQR_line_MHz": 0.085}, "Ti": {"Vzz_1e21_V_per_m2": 7.5, "asymmetry": 0.26, "Vzz_axis": "at 22° to its shortest bond (to O)", "isotope": "49Ti", "quadrupole_coupling_size_MHz": 44.8, "highest_NQR_line_MHz": 9.53}, "P1": {"Vzz_1e21_V_per_m2": 5.71, "asymmetry": 0.1}, "P2": {"Vzz_1e21_V_per_m2": 5.1, "asymmetry": 0.05}, "O1": {"Vzz_1e21_V_per_m2": 9.05, "asymmetry": 0.07, "isotope": "17O", "quadrupole_coupling_size_MHz": 5.6, "highest_NQR_line_MHz": 1.68}, "O2": {"Vzz_1e21_V_per_m2": 9.25, "asymmetry": 0.27, "isotope": "17O", "quadrupole_coupling_size_MHz": 5.73, "highest_NQR_line_MHz": 1.69}, "O3": {"Vzz_1e21_V_per_m2": 9.01, "asymmetry": 0.3, "isotope": "17O", "quadrupole_coupling_size_MHz": 5.57, "highest_NQR_line_MHz": 1.64}, "O4": {"Vzz_1e21_V_per_m2": 8.89, "asymmetry": 0.27, "isotope": "17O", "quadrupole_coupling_size_MHz": 5.51, "highest_NQR_line_MHz": 1.63}, "O5": {"Vzz_1e21_V_per_m2": 9.33, "asymmetry": 0.18, "isotope": "17O", "quadrupole_coupling_size_MHz": 5.77, "highest_NQR_line_MHz": 1.72}, "O6": {"Vzz_1e21_V_per_m2": 13.0, "asymmetry": 0.52, "isotope": "17O", "quadrupole_coupling_size_MHz": 8.06, "highest_NQR_line_MHz": 2.31}, "O7": {"Vzz_1e21_V_per_m2": 8.59, "asymmetry": 0.37, "isotope": "17O", "quadrupole_coupling_size_MHz": 5.32, "highest_NQR_line_MHz": 1.55}}}, "structure": {"cell": {"a": 4.912, "b": 8.226, "c": 7.006, "beta": 108.48}, "sites": [["Li", "2a", 0.1714, 0, 0.1648], ["Ti", "2a", 0.2077, 0.3575, 0.2272], ["P", "2a", 0.2183, 0.068, 0.5818], ["P", "2a", 0.4062, 0.6785, 0.0295], ["O", "2a", 0.039, 0.5259, 0.3524], ["O", "2a", 0.1328, 0.1548, 0.3806], ["O", "2a", 0.1995, 0.8211, 0.9898], ["O", "2a", 0.2493, 0.5166, 0.0093], ["O", "2a", 0.3893, 0.182, 0.0946], ["O", "2a", 0.404, 0.2003, 0.7395], ["O", "2a", 0.4012, 0.9201, 0.5808]], "relaxed_in": "r²SCAN+U (U = 1.4 eV on Ti)", "starting_structure": "a calculated one from the Materials Project"}, "ground_state": {"method": "r²SCAN+U", "program": "dft", "energy_above_hull_meV_per_atom": 0, "magnetic_order": "ferromagnetic", "kind_of_order_is_decided_in_this_method": false}, "notes_on_the_results": {"notes": ["Where the asymmetry is near 1, Vzz's sign and axis say little.", "The remaining notes are on the crystal's structure and ground state.", "The magnetic order is undecided, since the lowest states are too close to rank with confidence.", "The gap depends on the order: in r²SCAN+U and on the same k-points, another state, with opposed spins and no net moment, has a gap that is 0.12 eV wider.", "The electrons with a U may settle in several states, and this is the lowest that a search found in this cell."]}, "run_times": {"this_property": ["r²SCAN+U single point with electric field gradients (22 atoms, 144 k-points, spin-polarised): 40 s on 16 vCPUs (AMD EPYC)."]}}